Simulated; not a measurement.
{"series": "Core levels of the products of the adsorption of the hydrogen halides on Ru(0001), with a quarter layer of O in hcp hollows (2×2)", "what_changes": "the halogen", "about": "These values are gathered from the members' own records, and the series may have further members that aren't given here. A pair of members is compared in the methods that have both. The methods disagree on it if two put it in opposite orders, each by more than any stated margin, and it's otherwise too close to tell if one is within that margin. Signs are counted likewise. A percentage is null where the mean size is within the margin. Agreement between methods doesn't show that they're right.", "quantities": [{"quantity": "shift of the named atom's line from the free molecule's, in eV", "methods_and_checks": ["Plane-wave PAW DFT in VASP 6.6.1, as the difference of total energies with and without a core hole, corrected on a surface for the hole's periodic images. Each functional takes the same structure, which r²SCAN+rVV10 in our DFT code relaxed, mostly from a learned potential's proposal. Each element's binding energies are tied to one measured line, so the functionals' agreement on their size shows little, and it's their changes between members that test them. The runs have a frozen core, and on our test molecules r²SCAN's 2p shifts of Al, Si, P and S were on average 6 to 7% larger than all-electron PySCF's, by up to 0.6 eV, and some metals' were off by as large a share or more. A small shift whose initial- and final-state parts nearly cancel can be off by a larger one. A member with unlike atoms of an element gives the sort that its note names. Unless the quantity names an element, that atom can be of another element from one member to the next, as the one that binds comes first. Outside metals each face has its own zero, its vacuum level, so a change of binding energy between faces includes that of their potentials, and spectra wouldn't show it as it stands. Members can differ in their site and coverage, and their own records have the known errors."], "members": [{"member": "HCl", "note": "2p3/2 of Cl, bonded to 3 Ru of the surface; counted from free HCl's Cl bonded to H", "r²SCAN": -3.68, "RPBE": -3.77, "PBEsol": -3.43}, {"member": "HBr", "note": "3d5/2 of Br, bonded to 3 Ru of the surface; counted from free HBr's Br bonded to H", "r²SCAN": -3.05, "RPBE": -3.13, "PBEsol": -2.84}, {"member": "HI", "note": "3d5/2 of I, bonded to 3 Ru of the surface; counted from free HI's I bonded to H; its sort is unchecked against measurements", "r²SCAN": -2.65, "RPBE": -2.76, "PBEsol": -2.46}], "agreement": {"margin": 0.1, "all methods": {"on_each_member's_sign": {"agree": 3, "disagree": 0}, "on_each_pair's_order": {"agree": 3, "disagree": 0}}, "RPBE against r²SCAN": {"on_each_member's_sign": {"agree": 3, "disagree": 0}, "on_each_pair's_order": {"agree": 3, "disagree": 0}, "mean_difference": -0.0933, "mean_absolute_difference_as_percent_of_the_mean_size": 3.0, "mean_absolute_difference_in_changes_between_members_as_percent_of_their_mean_size": 2.9}, "PBEsol against r²SCAN": {"on_each_member's_sign": {"agree": 3, "disagree": 0}, "on_each_pair's_order": {"agree": 3, "disagree": 0}, "mean_difference": 0.217, "mean_absolute_difference_as_percent_of_the_mean_size": 6.9, "mean_absolute_difference_in_changes_between_members_as_percent_of_their_mean_size": 5.8}}}, {"quantity": "shift from the substrate's own line, of a surface atom that the species has changed, in eV", "methods_and_checks": ["Plane-wave PAW DFT in VASP 6.6.1, as the difference of total energies with and without a core hole, corrected on a surface for the hole's periodic images. Each functional takes the same structure, which r²SCAN+rVV10 in our DFT code relaxed, mostly from a learned potential's proposal. Each element's binding energies are tied to one measured line, so the functionals' agreement on their size shows little, and it's their changes between members that test them. The runs have a frozen core, and on our test molecules r²SCAN's 2p shifts of Al, Si, P and S were on average 6 to 7% larger than all-electron PySCF's, by up to 0.6 eV, and some metals' were off by as large a share or more. A small shift whose initial- and final-state parts nearly cancel can be off by a larger one. A member with unlike atoms of an element gives the sort that its note names. Unless the quantity names an element, that atom can be of another element from one member to the next, as the one that binds comes first. Outside metals each face has its own zero, its vacuum level, so a change of binding energy between faces includes that of their potentials, and spectra wouldn't show it as it stands. Members can differ in their site and coverage, and their own records have the known errors."], "members": [{"member": "HCl", "note": "3d5/2 of surface Ru bonded to 9 Ru, and to Cl of the species", "r²SCAN": -0.4, "RPBE": -0.37, "PBEsol": -0.34}, {"member": "HBr", "note": "3d5/2 of surface Ru bonded to O and 9 Ru, and to Br of the species", "r²SCAN": 0.21, "RPBE": 0.19, "PBEsol": 0.2}, {"member": "HI", "note": "3d5/2 of surface Ru bonded to O and 9 Ru, and to I of the species; its sort is unchecked against measurements", "r²SCAN": 0.16, "RPBE": 0.15, "PBEsol": 0.16}], "agreement": {"margin": 0.1, "all methods": {"on_each_member's_sign": {"agree": 3, "disagree": 0}, "on_each_pair's_order": {"agree": 2, "disagree": 0, "too_close_to_tell": 1}}, "RPBE against r²SCAN": {"on_each_member's_sign": {"agree": 3, "disagree": 0}, "on_each_pair's_order": {"agree": 2, "disagree": 0, "too_close_to_tell": 1}, "mean_difference": 0.0, "mean_absolute_difference_as_percent_of_the_mean_size": 7.8, "mean_absolute_difference_in_changes_between_members_as_percent_of_their_mean_size": 8.2}, "PBEsol against r²SCAN": {"on_each_member's_sign": {"agree": 3, "disagree": 0}, "on_each_pair's_order": {"agree": 2, "disagree": 0, "too_close_to_tell": 1}, "mean_difference": 0.0167, "mean_absolute_difference_as_percent_of_the_mean_size": 9.1, "mean_absolute_difference_in_changes_between_members_as_percent_of_their_mean_size": 11.5}}}]}